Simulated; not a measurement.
{"formula": "BaAsS2", "space_group": "C2", "property": "Bader charges", "method": {"name": "r²SCAN+rVV10, with Bader's analysis of the density", "program": "our DFT code", "known_error": "In our tests on over 100 crystals, our DFT code's and VASP's mean charges of an element differed by 0.01 e in the median, and by about 0.3 e at most, in perchlorates, where our DFT code's match a calculation with all the electrons."}, "notes": ["Sites are numbered by element in the order of the structure's list, and are given only where an element's atoms differ by 0.05 e or more.", "A Bader charge is not an oxidation state: in a salt it's usually smaller, and in an alloy it also counts how the atoms share the space.", "Our own script averages the atoms' charges, and gives any maximum of the density on a bond between two like atoms of a non-metal or metalloid to those atoms.", "The remaining notes are on the crystal's structure and ground state.", "The gap in r²SCAN+rVV10 is typically 20 to 30% too narrow, by our tests."], "structure": {"cell": {"a": 11.984, "b": 6.264, "c": 5.898, "beta": 90.68}, "sites": [["Ba", "4c", 0.177, 0, 0.2455], ["As", "4c", 0.0108, 0.4825, 0.7082], ["S", "4c", 0.0785, 0.1538, 0.7483], ["S", "4c", 0.1772, 0.4954, 0.2496]], "relaxed_in": "r²SCAN+rVV10", "starting_structure": "a calculated one from the Alexandria database"}, "values": {"mean_charges_e": {"Ba": 1.52, "As": 0.43, "S": -0.97}, "charges_of_unlike_sites_e": {"S1": -0.94, "S2": -1.0}, "mean_basin_volumes_Å3": {"Ba": 27.8, "As": 24.2, "S": 29.3}}, "ground_state": {"method": "r²SCAN+rVV10", "program": "our DFT code", "energy_above_hull_meV_per_atom": 70, "magnetic_order": "none"}, "notes_on_the_results": {"notes": ["The remaining notes are on the crystal's structure and ground state.", "Another structure of this formula, one from Alexandria in space group P2_1/c, lies 42 meV per atom below the crystal."]}, "run_times": {"this_property": ["Our DFT code, r²SCAN+rVV10 single point with Bader charges (8 atoms, 192 k-points): 36 s on 4 vCPUs (AMD EPYC)."]}}